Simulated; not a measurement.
{"formula": "SrYB12", "space_group": "P4/mmm", "property": "relaxed structure and formation energy", "method": {"name": "r²SCAN", "program": "dft", "known_error": "On alloys and other crystals with few anions or none in our tests, it missed measured formation enthalpies by 0.05 eV per atom and volumes by 1.5% on average. Its competing phases and elements may have used any of our builds. Put on one zero, their energies agreed within 0.13 meV per atom in nine of ten, but about one magnetic run in fifty ended in another state."}, "notes": ["A learned potential took the relaxation's first steps, and DFT finished it. No distortion of lower symmetry was looked for, except any that an order of spins or orbitals brings, so the crystal may be unstable against one.", "The hull is built from a list of measured and predicted phases of these elements, in the same method. Most of those were relaxed by a learned potential and then loosely by DFT, which in a few left the potential's cell as it was.", "In our tests the cohesive energies of 22 transition metals missed by 0.4 eV per atom on average, and a compound carries its elements' errors in proportion.", "The states at the Fermi level are averaged over about 0.1 eV.", "A label such as B1 counts that element's sites, in the structure's order.", "Our list of phases has no other structure of this formula, so none was compared."], "values": {"formation_energy_eV_per_atom": -0.505, "energy_above_hull_meV_per_atom": 0, "cohesive_energy_eV_per_atom": 6.23, "band_gap_eV": 0.0, "states_at_fermi_level_per_eV_per_atom": 0.07, "unenhanced_sommerfeld_coefficient_mJ_per_K2_per_mol_of_atoms": 0.16, "density_g_per_cm3": 3.6, "volume_Å3_per_atom": 10.09, "magnetic_order": "none", "dimensions_of_bonding": 3, "is_polar": false, "nearest_neighbours_Å": {"B–B": 1.63, "Y–B": 3.02, "Sr–B": 3.04}, "neighbours": {"Sr": "24 B (8 at 3.04 and 16 at 3.06 Å)", "Y": "24 B (16 at 3.02 and 8 at 3.03 Å)", "B1": "5 B (1 at 1.69 and 4 at 1.76 Å) and 4 Sr at 3.04 Å", "B2": "5 B (1 at 1.63 and 4 at 1.74 Å) and 4 Y at 3.03 Å", "B3": "5 B at 1.66 to 1.76 Å, 2 Y at 3.02 Å and 2 Sr at 3.06 Å"}, "lowest_mixture_of_other_formulas": [{"formula": "Sr3YB24", "space_group": "Pmmm", "share_of_atoms": 0.667, "formation_energy_eV_per_atom": -0.517, "structure_is_by_analogy": true}, {"formula": "YB4", "space_group": "P4/mbm", "share_of_atoms": 0.179, "formation_energy_eV_per_atom": -0.66, "structure_is_from": "the Materials Project"}, {"formula": "YB12", "space_group": "Fm-3m", "share_of_atoms": 0.155, "formation_energy_eV_per_atom": -0.265, "structure_is_from": "the Materials Project"}], "energy_above_that_mixture_meV_per_atom": -1}, "structure": {"cell": {"a": 4.132, "c": 8.275}, "sites": [["Sr", "1a", 0, 0, 0], ["Y", "1b", 0, 0, 0.5], ["B", "2h", 0.5, 0.5, 0.1023], ["B", "2h", 0.5, 0.5, 0.4013], ["B", "8t", 0.2007, 0.5, 0.2533]], "relaxed_in": "r²SCAN", "before_relaxation": {"source": "a calculated one, made by putting other elements into a structure from the Materials Project or the Crystallography Open Database and relaxing it with the learned potential PET-OMat", "space_group": "P4/mmm", "cell": {"a": 4.144, "c": 8.294}, "sites": [["Sr", "1a", 0, 0, 0], ["Y", "1b", 0, 0, 0.5], ["B", "2h", 0.5, 0.5, 0.1022], ["B", "2h", 0.5, 0.5, 0.4014], ["B", "8t", 0.2006, 0.5, 0.2536]]}}, "notes_on_the_results": {"notes": ["The formation energy is relative to fcc Sr (ferromagnetic in r²SCAN, unlike the real metal; the moments lower that metal by about 8 meV per Sr atom), hcp Y (ferromagnetic in r²SCAN, unlike the real metal; the moments lower that metal by about 40 meV per Y atom) and α-rhombohedral B.", "The relaxed crystal is itself among the listed phases, one built by analogy with a form of SrSmB₁₂.", "No moments survive from a start with parallel spins."]}, "run_times": {"relaxation_and_ground_state": ["The learned potential PET-MAD, first guess at the structure, which DFT may not use (14 atoms): 22 s on 4 vCPUs (Intel Xeon).", "r²SCAN single point, 4 runs (14 atoms): from 5 s (216 k-points, light settings) to 9 s (216 k-points, spin-polarised, light settings) on 4 vCPUs (AMD EPYC), summing to 31 s.", "r²SCAN relaxation (14 atoms, 294 k-points, 6 steps): 8 s on 16 vCPUs (AMD EPYC).", "r²SCAN single point with band energies (14 atoms, 294 k-points, bands at 160 k-points): 5 s on 16 vCPUs (AMD EPYC).", "Together these used 7.0 vCPU-minutes."]}}